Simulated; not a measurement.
{"formula": "Ba2ZnSe2F2", "space_group": "P-4m2", "property": "refractive index and optical absorption", "method": {"name": "r²SCAN by independent particles, moved to HSE06's gap, without excitons, local fields, phonons or spin–orbit coupling", "program": "dft", "known_error": "In our tests on 54 crystals with direct gaps over 1.2 eV, it missed the refractive index measured below the gap by 3% on average, while Abbe numbers were about a quarter too high, and absorption near the edge was often only half the measured."}, "notes": ["The onsets share the error of HSE06's gap. In our tests on 150 semiconductors to which it gave 1 to 4 eV, HSE06 missed the measured gap by 0.3 eV on average, and was up to about 1 eV too narrow in ionic ones.", "The remaining notes are on the crystal's structure and ground state.", "The gap in r²SCAN is typically 20 to 30% too narrow, by our tests."], "caution": "Some of these results are doubtful; see the notes after them.", "structure": {"cell": {"a": 4.223, "c": 9.198}, "sites": [["Ba", "2g", 0, 0.5, 0.3296], ["Zn", "1a", 0, 0, 0], ["Se", "2g", 0, 0.5, 0.8485], ["F", "1c", 0.5, 0.5, 0.5], ["F", "1d", 0, 0, 0.5]], "relaxed_in": "r²SCAN", "starting_structure": "a calculated one from the Open Quantum Materials Database"}, "values": {"refractive_index_at_long_wavelengths": 2.15, "electronic_permittivity": 4.62, "refractive_index_at_589_nm": 2.25, "refractive_index_at_589_nm_by_polarisation": {"across c": 2.29, "along c": 2.17}, "birefringence_at_long_wavelengths": 0.094, "birefringence_at_589_nm": 0.121, "abbe_number": 14, "onset_of_direct_absorption_at_1_per_μm_eV": 2.95, "onset_above_band_gap_eV": 0.14, "onset_of_direct_absorption_at_10_per_μm_eV": 3.89, "direct_absorption_at_589_nm_per_μm": 0, "efficiency_of_an_ideal_solar_cell_0.5_μm_thick_by_direct_absorption_percent": 5.1}, "ground_state": {"method": "r²SCAN", "program": "dft", "energy_above_hull_meV_per_atom": 20, "magnetic_order": "none"}, "notes_on_the_results": {"notes": ["Every transition is moved up by 0.52 eV, which makes the least direct gap 2.81 eV, as in HSE06. That is also its band gap.", "The transition across r²SCAN's least direct gap, at Γ, is allowed: its Kane energy 2|p|²/m is 1.14 eV, as a mean over polarisations (1.7 across c and 0.00 along c). That is summed over the 2 transitions within about 0.03 eV of the lowest.", "Some polarisation reaches 1 per μm at 2.87 eV, and at 3.29 eV all of them do, a spread of 0.41 eV. By axis, it is first reached at 2.87 eV across c and 3.29 eV along c.", "Up to 10 eV, the mean ε₂, smoothed, has peaks of 7.0 at 4.9 eV and 7.0 at 6.2 eV.", "Sunlight (AM1.5G) offers 3.1 mA/cm² above the band gap of 2.81 eV, of which a film 500 nm thick on a mirror, with no reflection at its front, absorbs 2.2. With only the radiative loss of a perfect absorber with that gap, a film's efficiency would be 5.1%.", "Spin–orbit coupling, which is left out, narrows the least direct gap by 0.14 eV, and may move the onsets by as much. The Abbe number would be lower, with the edge so near to blue light."]}, "run_times": {"this_property": ["HSE06 single point (7 atoms, 64 k-points): 17 s on 16 vCPUs (AMD EPYC).", "r²SCAN single point with independent-particle optics, 2 runs (7 atoms, 100 k-points): 12 s (1 k-point for the optics, 23 empty bands) and 2.1 min (41 empty bands) on 4 vCPUs (AMD EPYC).", "Together these used 14 vCPU-minutes."]}}